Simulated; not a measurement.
{"formula": "Ca2LaIr", "space_group": "Pnma", "property": "electric field gradients and quadrupole couplings", "method": {"name": "r²SCAN", "program": "dft", "known_error": "These runs use's own PAW data, which differ from the ground state's."}, "notes": ["The gradients are for atoms at rest. Vzz is the tensor's principal value of largest size. A coupling is the size of eQVzz/h, for the isotope's tabulated quadrupole moment Q (Stone, IAEA, INDC(NDS)-0833, 2021).", "Spin–orbit coupling is left out, which can move the gradients at and beside Ir. In our tests it moved some heavy elements' by next to nothing, and Bi's in Bi₂Se₃ by over half."], "caution": "Some of these results are doubtful; see the notes after them.", "structure": {"cell": {"a": 7.619, "b": 9.734, "c": 6.64}, "sites": [["Ca", "8d", 0.166, 0.0699, 0.168], ["La", "4c", 0.053, 0.25, 0.6526], ["Ir", "4c", 0.3714, 0.25, 0.4854]], "relaxed_in": "r²SCAN", "starting_structure": "a calculated one from the Alexandria database"}, "values": {"sites": {"Ca": {"Vzz_1e21_V_per_m2": 2.02, "asymmetry": 0.78, "isotope": "43Ca", "quadrupole_coupling_size_MHz": 2.0, "highest_NQR_line_MHz": 0.4}, "La": {"Vzz_1e21_V_per_m2": 3.8, "asymmetry": 0.09, "isotope": "139La", "quadrupole_coupling_size_MHz": 18.9, "highest_NQR_line_MHz": 4.06}, "Ir": {"Vzz_1e21_V_per_m2": -22.6, "asymmetry": 0.73, "Vzz_axis": "along b", "isotope": "191Ir", "quadrupole_coupling_size_MHz": 447, "highest_NQR_line_MHz": 242}}}, "ground_state": {"method": "r²SCAN", "program": "dft", "energy_above_hull_meV_per_atom": 19, "magnetic_order": null}, "notes_on_the_results": {"notes": ["By Löwdin's projections in the DFT code, Ir's d orbitals hold 8.22 electrons, and dxy + dx²−y² − (dxz + dyz)/2 − dz² is −0.10, with z along the axis of Vzz. These counts move charge from anions to cations, so they compare only between sites with like neighbours, and to about 0.03 electron. A positive imbalance makes Vzz more positive, but uneven p orbitals, which aren't counted, often outweigh it.", "The gradient at Ir is less sure than the known error says.", "At Ca and La, a coarser mesh of k-points may change the gradient by up to a quarter, or by 0.04 × 10²¹ V/m² where it is small.", "The remaining notes are on the crystal's structure and ground state.", "The crystal lies 19 meV per atom above another structure of this formula, one from OQMD in space group Cmcm."]}, "run_times": {"this_property": ["r²SCAN single point with electric field gradients (16 atoms, 420 k-points): 3.2 min on 4 vCPUs (Intel Xeon).", "r²SCAN single point with electric field gradients on a coarser k-mesh as a check (16 atoms, 200 k-points): 3.0 min on 4 vCPUs (Intel Xeon).", "r²SCAN single point (16 atoms, 200 k-points): 33 s on 16 vCPUs (Intel Xeon).", "Together these used 33 vCPU-minutes."]}}